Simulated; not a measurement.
{"formula": "Y4Zn2In5", "space_group": "P2/m", "property": "relaxed structure and formation energy", "method": {"name": "r²SCAN", "program": "dft", "known_error": "On alloys and other crystals with few anions or none in our tests, it missed measured formation enthalpies by 0.05 eV per atom and volumes by 1.5% on average. Its competing phases and elements may have used any of our builds. Put on one zero, their energies agreed within 0.13 meV per atom in nine of ten, but about one magnetic run in fifty ended in another state."}, "notes": ["A learned potential took the relaxation's first steps, and DFT finished it. No distortion of lower symmetry was looked for, except any that an order of spins or orbitals brings, so the crystal may be unstable against one.", "The hull is built from a list of measured and predicted phases of these elements, in the same method. Most of those were relaxed by a learned potential and then loosely by DFT, which in a few left the potential's cell as it was.", "In our tests the cohesive energies of 22 transition metals missed by 0.4 eV per atom on average, and a compound carries its elements' errors in proportion.", "The states at the Fermi level are averaged over about 0.1 eV.", "A label such as Y1 counts that element's sites, in the structure's order.", "The formation energy is relative to hcp Y (ferromagnetic in r²SCAN, unlike the real metal; the moments lower that metal by about 40 meV per Y atom), hcp Zn and tetragonal In.", "Our list of phases has no other structure of this formula, so none was compared."], "values": {"formation_energy_eV_per_atom": -0.517, "energy_above_hull_meV_per_atom": 89, "cohesive_energy_eV_per_atom": 3.37, "band_gap_eV": 0.0, "states_at_fermi_level_per_eV_per_atom": 0.62, "unenhanced_sommerfeld_coefficient_mJ_per_K2_per_mol_of_atoms": 1.46, "density_g_per_cm3": 6.53, "volume_Å3_per_atom": 24.52, "magnetic_order": "none", "dimensions_of_bonding": 3, "is_polar": false, "nearest_neighbours_Å": {"Zn–Zn": 2.56, "Zn–In": 2.86, "Y–Zn": 3.03, "In–In": 3.04}, "neighbours": {"Y1": "4 Zn (2 at 3.03 and 2 at 3.04 Å), 6 In (2 at 3.26, 2 at 3.27 and 2 at 3.28 Å) and 2 Y at 3.70 Å", "Y2": "2 Zn at 3.04 Å, 8 In at 3.22 to 3.33 Å and 2 Y at 3.70 Å", "Zn": "1 Zn at 2.56 Å, 2 In at 2.86 and 2.89 Å and 6 Y (2 at 3.03 and 4 at 3.04 Å)", "In1": "6 In (4 at 3.04 and 2 at 3.70 Å) and 4 Y at 3.22 Å", "In2": "1 Zn at 2.89 Å, 5 In at 3.04 to 3.70 Å and 6 Y (2 at 3.26, 2 at 3.28 and 2 at 3.33 Å)", "In3": "1 Zn at 2.86 Å, 5 In (2 at 3.04 to 3.26 and 3 at 3.70 to 3.74 Å) and 6 Y (2 at 3.25, 2 at 3.27 and 2 at 3.31 Å)"}, "lowest_mixture_of_other_formulas": [{"formula": "YZnIn", "space_group": "P6_3mc", "share_of_atoms": 0.545, "formation_energy_eV_per_atom": -0.593, "structure_is_by_analogy": true}, {"formula": "Y3In5", "space_group": "Pnma", "share_of_atoms": 0.364, "formation_energy_eV_per_atom": -0.621, "structure_is_from": "the Materials Project"}, {"formula": "YIn", "space_group": "Cmcm", "share_of_atoms": 0.091, "formation_energy_eV_per_atom": -0.621, "structure_is_by_analogy": true}], "energy_above_that_mixture_meV_per_atom": 89}, "structure": {"cell": {"a": 7.645, "b": 3.697, "c": 9.573, "beta": 94.51}, "sites": [["Y", "2m", 0.2532, 0, 0.5668], ["Y", "2m", 0.3157, 0, 0.1319], ["Zn", "2n", 0.4338, 0.5, 0.3731], ["In", "1b", 0, 0.5, 0], ["In", "2n", 0.056, 0.5, 0.3183], ["In", "2n", 0.3336, 0.5, 0.8462]], "relaxed_in": "r²SCAN", "before_relaxation": {"source": "a calculated one from the Alexandria database", "space_group": "P2/m", "cell": {"a": 7.724, "b": 3.623, "c": 9.774, "beta": 94.36}, "sites": [["Y", "2m", 0.2477, 0, 0.5631], ["Y", "2m", 0.3207, 0, 0.1277], ["Zn", "2n", 0.436, 0.5, 0.372], ["In", "1b", 0, 0.5, 0], ["In", "2n", 0.0586, 0.5, 0.3137], ["In", "2n", 0.3268, 0.5, 0.8414]]}}, "notes_on_the_results": {"notes": ["The YIn in the mixture lies 17 meV per atom below a measured form, which is in space group Pm-3m (COD 1539397).", "No lower state came from starting with parallel or opposed spins. The first, coarse run had moments, which died in the relaxation."]}, "run_times": {"relaxation_and_ground_state": ["The learned potential PET-MAD, first guess at the structure, which DFT may not use (11 atoms): 13 s on 4 vCPUs (Intel Xeon).", "r²SCAN single point, 3 runs (11 atoms): from 11 s (120 k-points, light settings) to 31 s (48 k-points, spin-polarised) on 4 vCPUs (AMD EPYC), summing to 54 s.", "r²SCAN single point, 9 runs: from 8 s to 15 s (both of those: 11 atoms, 120 k-points, spin-polarised, light settings) on 16 vCPUs, summing to 1.8 min.", "r²SCAN relaxation, 3 runs (11 atoms): from 24 s (320 k-points, 5 steps) to 52 s (144 k-points, spin-polarised, 9 steps) on 16 vCPUs (AMD EPYC), summing to 2.0 min.", "r²SCAN single point with band energies (11 atoms, 160 k-points, bands at 251 k-points): 16 s on 16 vCPUs (AMD EPYC).", "Together these used 71 vCPU-minutes."]}}